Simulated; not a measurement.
{"fragment": "CH3C(O)CHCCH2", "formula": "C5H6O", "face": "IrSi(011)", "about": "Part of a network of reactions for the thermal atomic layer deposition of IrSi on itself. The slab was cut from the crystal at rev-vdW-DF2's lattice (a = 5.556, b = 3.295, c = 6.265 Å), and is 7.4 Å thick, with its lowest 50% of atoms held and Si outermost. In rev-vdW-DF2 it had the lowest surface energy, by only 1 to 3%, of 38 endings of 9 low-index faces that aren't polar, each in its smallest cell, at chemical potentials midway between those of the film's equilibria with its two neighbouring solids. In rev-vdW-DF2's tests of this slab with Cl, CO and an adatom, a finer k-mesh than the energies' moved an energy of adsorption by up to 0.03 eV (1.6%), and more held layers by 0.07 eV (4.1%), where the percentages are of those energies' mean size.", "method": "Plane-wave PAW DFT. rev-vdW-DF2 made the structures and vibrations, from starts that learned potentials proposed, and r²SCAN+rVV10, optB88-vdW and RPBE are single points on those structures. optB88-vdW is close kin to rev-vdW-DF2, so their agreement shows little, and RPBE has no dispersion, so it binds large fragments too weakly. A star marks what is adsorbed. Each fragment is alone in its cell on a clean face, where a film that grows is crowded and rough. Energies are electronic, with no zero-point energy unless they say so. The slab is Ir48Si48, with its lowest 48 atoms held, in a cell of 1.57 nm² by 25 Å, with a dipole correction. Its k-mesh is 2×2 shifted for structures and 2×2 shifted for energies, which are extrapolated from a Gaussian smearing of 0.2 eV. Each energy had a search for lower electronic states. rev-vdW-DF2's also tested for a magnet, and the other methods have spin only where it found one. Free molecules and solids were relaxed in rev-vdW-DF2 too, in cells and meshes of their own, and each method has one cutoff for them and the slab. Atoms count as bonded within 1.22 times the sum of their covalent radii plus 0.1 Å, and hollows of different stacking aren't told apart. Wavenumbers are with the slab held still, so by the reduced mass the stretch of a bond to one of its atoms is too low, by up to about half where that atom is much the lighter.", "search": "The learned potential PET-MAD relaxed 112 starts, which were made by docking it at random sites. It then tried 96 changes to the lowest. Another learned potential relaxed 144 more starts. DFT relaxed 5 of the proposed structures.", "known_errors": ["Against 9 binding energies of H, O and small molecules on Ru, Rh and Ir, derived from measurements, the mean absolute error was 0.33 eV (29% of the mean size) in rev-vdW-DF2, 0.49 (43%) in r²SCAN+rVV10, 0.33 (29%) in optB88-vdW and 0.29 (25%) in RPBE. In rev-vdW-DF2, all of them were too strong. RPBE's error is mostly that of NH₃ and two alkanes, which it binds too weakly or not at all. In rev-vdW-DF2, 7 differences between them of over 0.2 eV (0.61 on average) were 25% off, and 100% had the right sign. So rev-vdW-DF2 missed our pass mark (0.2 eV and 25%, with differences under 50% off and 85% right in sign). Trends between faces are barely tested. No measured case had a halogen, a precursor or a large ligand, or was on Mo or a compound.", "A random 75 early fragments were searched again, about three times as hard and from another seed. In rev-vdW-DF2 that found a state over 0.1 eV lower (3% of a mean formation energy) in 6 of them, by at most 0.8 eV. The larger ones among them had had about 50 to 65 starts on PET-MAD, where later ones have 112."], "first_starts_that_became_something_else_on_PET-MAD": {"CH3C(O)CCCH2* + H*": 1, "CH3C(O)CHCCH* + H*": 1, "cyclo[C(CH2)C(CH3)(O)CH]*": 1}, "adsorption_energy_eV": {"reaction": "CH3C(O)CHCCH2(g) → CH3C(O)CHCCH2*", "rev-vdW-DF2": -2.94, "r²SCAN+rVV10": -3.31, "optB88-vdW": -2.85, "RPBE": -1.54, "range": "1.77 eV, 67% of their mean size (0.46 eV without RPBE)", "signs": "agree"}, "formation_energy_eV": {"reaction": "5 CH4(g) + H2O(g) → CH3C(O)CHCCH2* + 8 H2(g)", "rev-vdW-DF2": 4.34, "r²SCAN+rVV10": 4.8, "optB88-vdW": 4.29, "RPBE": 6.22, "range": "1.93 eV, 39% of their mean size (0.51 eV without RPBE)", "signs": "agree"}, "desorption": {"about": "Whole, by detailed balance with an ideal gas, assuming that every collision sticks with no barrier, on 15 sites a nm². It may react sooner. The adsorbate's atoms vibrate harmonically on a rigid slab, with imaginary modes and those under 50 cm⁻¹ raised to that, which understates the entropy of what is loosely bound.", "°C": [200, 300, 400], "rev-vdW-DF2_zero_point_change_on_adsorbing_eV": 0.07, "free_energy_of_adsorption_at_10_Pa_eV": {"rev-vdW-DF2": [-1.35, -1.03, -0.7], "r²SCAN+rVV10": [-1.72, -1.4, -1.08], "optB88-vdW": [-1.27, -0.94, -0.62], "RPBE": [0.05, 0.37, 0.69]}, "log10_rate_constant_per_s": {"rev-vdW-DF2": [-10.4, -5.1, -1.4], "r²SCAN+rVV10": [-14.4, -8.4, -4.2], "optB88-vdW": [-9.6, -4.4, -0.8], "RPBE": [4.4, 7.2, 9.1], "range": [18.8, 15.6, 13.3], "range_without_RPBE": [4.8, 4.0, 3.4]}}, "in_rev-vdW-DF2": {"bonded": "C to 1 Si; C to 2 Ir; O to 1 Si", "bonds_to_the_slab_Å": {"C1–Si(s)": [1.93], "C4–Ir(s)": [2.15, 2.19], "O12–Si(s)": [1.69]}, "own_bonds_Å": {"C1–C4": 1.55, "C4–C5": 1.46, "C5–C7": 1.37, "C7–C8": 1.5, "C7–O12": 1.36}, "bader_charge_e": -1.46, "bader_charges_e": {"C1": -0.6, "C4": -0.19, "C5": -0.03, "C7": 0.54, "C8": 0.04, "O12": -1.35}, "work_function_eV": {"clean": 4.95, "with_it": 4.67}, "d_band_centre_of_the_bonded_atoms_when_clean_eV": -2.11, "largest_move_of_a_slab_atom_Å": 0.23, "wavenumbers_cm-1": "55 112 144 169 206 228 268 332 392 449 518 545 614 638 665 791 893 900 995 1014 1027 1085 1141 1188 1319 1357 1360 1413 1426 1528 2930 2931 2982 2984 2994 3044", "poses_and_their_eV_above_it_on_the_structures_mesh": [["C to 1 Si; C to 2 Ir; O to 1 Si", 0.0], ["C to 1 Ir (×3); C to 1 Ir and 1 Si; O to 1 Si", 0.18], ["C to 1 Ir; C to 1 Ir and 1 Si; O to 1 Si", 0.2], ["C to 1 Ir; C to 1 Ir and 1 Si (×2); C to 1 Si; O to 1 Si", 0.2], ["C to 1 Ir; C to 1 Si; C to 1 Ir and 1 Si; O to 1 Si", 0.34]], "structure_Å": "C1 0.00 0.00 1.63; H2 -1.01 -0.34 1.92; H3 0.63 -0.01 2.53; C4 -0.01 1.42 1.00; C5 0.55 2.40 1.93; H6 1.36 2.00 2.55; C7 0.19 3.67 2.30; C8 0.91 4.42 3.37; H9 1.72 3.83 3.82; H10 1.35 5.34 2.93; H11 0.21 4.74 4.15; O12 -0.85 4.39 1.81; Si(s) 0.71 -1.06 0.18; Ir(s) 1.04 1.18 -0.90; Ir(s) -1.49 2.10 -0.40; Si(s) -1.29 4.47 0.18"}, "run_times": ["a search for a fragment's poses with the learned potential PET-MAD (108 atoms): 859 s on 16 vCPUs (AMD EPYC).", "relaxations with a learned potential, and not DFT (108 atoms): 28 s on one shared H100.", "rev-vdW-DF2 relaxation of a slab, 6 runs (96 to 108 atoms): 55 to 221 s each on 16 vCPUs (AMD EPYC, Intel Xeon).", "rev-vdW-DF2 single point on a slab, with a search for lower electronic states, 3 runs (96 to 108 atoms): 29 to 324 s each on 16 vCPUs (AMD EPYC).", "r²SCAN+rVV10 single point on a slab, with a search for lower electronic states, 2 runs (96 to 108 atoms): 116 to 152 s each on 16 vCPUs (AMD EPYC).", "optB88-vdW single point on a slab, with a search for lower electronic states, 2 runs (96 to 108 atoms): 31 to 49 s each on 16 vCPUs (AMD EPYC).", "RPBE single point on a slab, with a search for lower electronic states, 2 runs (96 to 108 atoms): 21 to 37 s each on 16 vCPUs (AMD EPYC).", "rev-vdW-DF2 force constants of an adsorbate by finite differences in the DFT code, 2 runs (108 atoms): 828 to 1,031 s each on 16 vCPUs (AMD EPYC, Intel Xeon)."]}